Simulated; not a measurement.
{"formula": "EuRhGeH", "space_group": "P4/nmm", "property": "magnetic ground state among collinear orders", "method": {"name": "r²SCAN", "program": "dft", "known_error": "On compounds whose moments are Eu's in our tests, it told rightly whether a magnet has a net moment or is an antiferromagnet in 40 of 65, gave a net moment to 25 of the 51 antiferromagnets, and gave moments to all 6 that have no magnetic order. Its competing phases and elements may have used any of our builds. Put on one zero, their energies agreed within 0.13 meV per atom in nine of ten, but about one magnetic run in fifty ended in another state."}, "notes": ["The moments are spins alone, and a site's is that within a sphere whose radius is about 0.4 of its atom's shortest bond.", "The polarisation is averaged over about 0.1 eV.", "Eu's filled 4f levels lie too high, and can add states of one spin at the Fermi level, so the polarisation may be far too large.", "r²SCAN puts Eu's filled 4f levels too high, which narrows the gap of a compound of divalent Eu or closes it, and its volume can be 5% too small. It also binds trivalent Eu too weakly, by about 0.6 eV for each Eu atom beyond its usual error, in our test against measurement.", "r²SCAN can choose the wrong magnetic order in a metal."], "caution": "Some of these results are doubtful; see the notes after them.", "values": {"magnetic_order": "ferromagnetic", "kind_of_order_is_decided_in_this_method": true, "net_moment_μB_per_formula_unit": 6.82, "magnetisation_T": 1.18, "site_moments_μB": {"Eu": 6.52}, "spin_polarisation_at_fermi_level_percent": 76, "list_of_orders": [{"order": "parallel spins", "energy_meV_per_magnetic_atom": 0}, {"order": "spins opposed in half of the Eu–Eu pairs at 3.80 Å, 3/4 at 4.10 Å and half at 6.24 Å", "energy_meV_per_magnetic_atom": 6.7}, {"order": "spins opposed in half of the Eu–Eu pairs at 3.80 Å, all at 4.10 Å and half at 6.24 Å", "energy_meV_per_magnetic_atom": 8.3}, {"order": "spins opposed in all of the Eu–Eu pairs at 3.80 Å, none at 4.10 Å and none at 6.24 Å", "energy_meV_per_magnetic_atom": 9.8}]}, "structure": {"origin_choice": 2, "cell": {"a": 4.103, "c": 7.975}, "sites": [["Eu", "2c", 0.25, 0.25, 0.3461], ["Rh", "2a", 0.75, 0.25, 0], ["Ge", "2c", 0.25, 0.25, 0.8345], ["H", "2b", 0.75, 0.25, 0.5]], "relaxed_in": "r²SCAN", "starting_structure": "a guess, made by putting other elements into another crystal's structure, and relaxing or resizing it with learned potentials"}, "ground_state": {"method": "r²SCAN", "program": "dft", "energy_above_hull_meV_per_atom": 0}, "notes_on_the_results": {"notes": ["By their coarse meshes of k-points, the list's energies can be several meV off.", "This is the lowest state found from seven collinear starts. The list's distances and energies, per Eu, are from rougher runs with fewer k-points, on the structure relaxed from parallel spins. With the full k-points, and relaxed only where that promised a gain, the best other state of short period (spins opposed in half of the pairs at 3.80 Å, all at 4.10 Å and half at 6.24 Å) lies 8.3 meV per Eu higher. An order that turns over less often, as with two layers up and two down, or unevenly, as with one spin in four, lies closer to parallel spins, at +6.1 meV per Eu with the full k-points, but isn't counted as the best other state. The list leaves out further states, from +10.9 up."]}}